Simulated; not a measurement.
{"formula": "Pb2CuPuO8", "space_group": "C2/m", "property": "magnetic ground state among collinear orders", "method": {"name": "r²SCAN", "program": "dft", "known_error": "On compounds of Ce, Yb and the actinides in our tests, it told rightly whether a magnet has a net moment or is an antiferromagnet in 29 of 41, and gave moments to 30 of 43 that have no magnetic order."}, "notes": ["The moments are spins alone, and a site's is that within a sphere whose radius is about 0.4 of its atom's shortest bond.", "A label such as O2 counts that element's sites, in the structure's order.", "The values with spin–orbit coupling rest on a further run, with no atom moved and the spins started along c. All the others leave it out. A small change in an actinide's spin doesn't show that the coupling matters little.", "A partly filled 5f shell has several states in r²SCAN, and a calculation can end in one that is up to 0.1 eV per atom above the lowest, with another gap and another ranking of the magnetic orders.", "The moments on plutonium are the spins alone, without the orbital moment, which opposes the spin and is usually as large or larger. The real moments on plutonium, and their order, may be quite different, or they may vanish.", "r²SCAN puts the filled 5f levels of plutonium too high and the empty ones too low, so the real gap may be much wider than r²SCAN's, as it was by 1.5 to 2 eV in our tests of three dioxides."], "caution": "Some of these results are doubtful; see the notes after them.", "structure": {"cell": {"a": 7.367, "b": 6.988, "c": 6.514, "beta": 96.83}, "sites": [["Pb", "4i", 0.4569, 0, 0.2365], ["Cu", "2a", 0, 0, 0], ["Pu", "2c", 0, 0, 0.5], ["O", "4g", 0, 0.2933, 0], ["O", "4h", 0, 0.3102, 0.5], ["O", "4i", 0.1672, 0, 0.241], ["O", "4i", 0.2007, 0, 0.6942]], "relaxed_in": "r²SCAN", "starting_structure": "a calculated one from the Alexandria database"}, "values": {"magnetic_order": "antiferromagnetic", "kind_of_order_is_decided_in_this_method": true, "net_moment_μB_per_formula_unit": 0.0, "site_moments_μB": {"Cu": [0.57, -0.57], "Pu": [1.75, -1.75], "O2": [0.03, -0.03], "O3": [0.09, -0.09], "O4": [0.1, -0.1]}, "with_spin_orbit": {"sizes_of_spin_moments_μB": {"Cu": 0.56, "Pu": 1.6}}, "without_it_on_the_same_k_points": {"sizes_of_spin_moments_μB": {"Cu": 0.57, "Pu": 1.75}}, "list_of_orders": [{"order": "the ground state's order (spins opposed in all of the Cu–Pu pairs at 3.25 Å and half of the Cu–Cu pairs at 5.08 Å)", "energy_meV_per_magnetic_atom": -20}, {"order": "spins opposed in half of the Cu–Pu pairs at 3.25 Å and half of the Cu–Cu pairs at 5.08 Å", "energy_meV_per_magnetic_atom": -12.9}, {"order": "Cu opposed to Pu (spins opposed in all of the Cu–Pu pairs at 3.25 Å and none of the Cu–Cu pairs at 5.08 Å)", "energy_meV_per_magnetic_atom": 0}]}, "ground_state": {"method": "r²SCAN", "program": "dft", "energy_above_hull_meV_per_atom": 63}, "notes_on_the_results": {"notes": ["By their coarse meshes of k-points, the list's energies can be several meV off.", "Spins are opposed in all of the Cu–Pu pairs at 3.26 Å. The spins form alternating (1 1 −2) layers, 2.8 Å apart.", "This is the lowest state found from nine collinear starts. The list's distances and energies, per Cu or Pu atom, are from rougher runs with fewer k-points, on the structure relaxed from parallel spins. With the two compared states relaxed and with the full k-points, this state lies 22 meV per Cu or Pu atom below the state that parallel spins led to. Some spins of a parallel start turned over by themselves, so there is no relaxed parallel state to compare with. The list leaves out further states, from +0.1 up."]}}